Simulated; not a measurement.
{"formula": "LaMgAuP2", "space_group": "P3m1", "property": "elastic stiffness", "method": {"name": "r²SCAN, from the stresses under strains of about 1% with the atoms relaxed, at 0 K", "program": "dft", "known_error": "In our tests of r²SCAN on semiconductors and insulators without moments, the bulk modulus was typically 6% from the measured one (167 crystals), and the shear modulus 4%, mostly too high (57)."}, "notes": ["The constants are the independent ones, in Voigt's notation, with x along a and y in the plane of a and b.", "The first three moduli are a polycrystal's, as Hill's means of Reuss's and Voigt's bounds, and they give the sound speeds and the Debye temperature. The hydrostatic bulk modulus is a single crystal's, in the limit of zero pressure. The minimum conductivity is Cahill's estimate of what vibrations alone would carry in the same solid fully disordered, at high temperature, and isn't the crystal's.", "An elastically stable crystal can still have unstable vibrations.", "The values leave out spin–orbit coupling."], "structure": {"cell": {"a": 4.243, "c": 6.985}, "sites": [["La", "1a", 0, 0, 0], ["Mg", "1b", "1/3", "2/3", 0.4005], ["Au", "1c", "2/3", "1/3", 0.664], ["P", "1b", "1/3", "2/3", 0.7658], ["P", "1c", "2/3", "1/3", 0.2674]], "relaxed_in": "r²SCAN", "starting_structure": "a calculated one, made by putting other elements into a structure from the Materials Project or the Crystallography Open Database and relaxing it with the learned potential PET-OMat"}, "values": {"bulk_modulus_GPa": 78.1, "shear_modulus_GPa": 41.4, "young_modulus_GPa": 106, "poisson_ratio": 0.27, "elastically_stable": true, "elastic_constants_GPa": {"C11": 155, "C12": 47.9, "C13": 43.5, "C33": 126, "C44": 30.4, "C14": 4.4}, "density_g_per_cm3": 6.44, "hydrostatic_bulk_modulus_GPa": 77.7, "bulk_modulus_bounds_GPa": [77.7, 78.6], "shear_modulus_bounds_GPa": [39.8, 43.1], "universal_anisotropy_index": 0.42, "bulk_over_shear_modulus": 1.89, "young_moduli_along_x_y_z_GPa": [132, 132, 108], "linear_compressibilities_along_x_y_z_per_TPa": [3.78, 3.78, 5.31], "longitudinal_sound_speed_km_per_s": 4.55, "transverse_sound_speed_km_per_s": 2.54, "mean_sound_speed_km_per_s": 2.83, "debye_temperature_K": 301, "minimum_lattice_thermal_conductivity_W_per_m_K": 0.69}, "ground_state": {"method": "r²SCAN", "program": "dft", "energy_above_hull_meV_per_atom": 0, "magnetic_order": "none"}, "notes_on_the_results": {"notes": ["The remaining notes are on the crystal's structure and ground state.", "At its size, the gap in r²SCAN is typically 20 to 40% too narrow, by our tests, and can be under half the real one."]}, "run_times": {"this_property": ["r²SCAN relaxation in a fixed cell for the elastic constants, 4 runs (5 atoms, 576 k-points): from 20 s (4 steps) to 27 s (5 steps) on 16 vCPUs (AMD EPYC), summing to 91 s.", "r²SCAN relaxation in a fixed cell for the elastic constants (5 atoms, 576 k-points, 4 steps): 22 s on 4 vCPUs (AMD EPYC).", "r²SCAN single point for the elastic constants (5 atoms, 576 k-points): 10 s on 4 vCPUs (AMD EPYC).", "Together these used 26 vCPU-minutes."]}}